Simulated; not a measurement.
{"formula": "Ba2WO3F4", "space_group": "Cc", "property": "piezoelectric response", "method": {"name": "r²SCAN, from the Berry phases and stresses of strained cells, the Born charges and the vibrations at Γ, at 0 K", "program": "dft", "known_error": "In our tests of r²SCAN on three crystals like wurtzite, d₃₃ was 2 to 20% from the measured one, and a soft crystal's coefficients, or those whose electrons' and atoms' parts largely cancel, can be much further off."}, "notes": ["The coefficients are the independent ones of one domain, in Voigt's notation, with x along a and y in the plane of a and b. e is for a held strain, and d for a free crystal.", "The values leave out spin–orbit coupling.", "The remaining notes are on the crystal's structure and ground state.", "In a wide-gap oxide of Ti, V, Nb, Ta, Mo or W, the gap in r²SCAN is typically 0 to 15% below the measured edge of absorption, by our tests.", "With spin–orbit coupling a gap in r²SCAN is usually too narrow, so it needn't be nearer the real one than the gap without."], "structure": {"cell": {"a": 11.481, "b": 9.438, "c": 7.186, "beta": 126.06}, "sites": [["Ba", "4a", 0, 0.1181, 0], ["Ba", "4a", 0.2076, 0.3246, 0.6716], ["W", "4a", 0.3827, 0.031, 0.5483], ["O", "4a", 0.0583, 0.4077, 0.1783], ["O", "4a", 0.2833, 0.1835, 0.3929], ["O", "4a", 0.3674, 0.0607, 0.7919], ["F", "4a", 0.0022, 0.1507, 0.3785], ["F", "4a", 0.1886, 0.0834, 0.893], ["F", "4a", 0.32, 0.4628, 0.0567], ["F", "4a", 0.4619, 0.1664, 0.1905]], "relaxed_in": "r²SCAN", "starting_structure": "a calculated one from the Materials Project"}, "values": {"largest_longitudinal_e_C_per_m2": 0.82, "largest_longitudinal_d_pC_per_N": 8.6, "largest_shear_d_pC_per_N": 15.3, "size_of_hydrostatic_d_pC_per_N": 1.5, "largest_longitudinal_g_mV_m_per_N": 47.8, "largest_thickness_coupling_k2_percent": 2.5, "largest_shear_thickness_coupling_k2_percent": 4.2, "largest_clamped_film_e31f_C_per_m2": 0.55, "largest_harvesting_figure_GPa": 1.7, "e_C_per_m2": {"e11": 0.14, "e12": 0.16, "e13": -0.34, "e15": 0.26, "e24": 0.01, "e26": -0.07, "e31": 0.0, "e32": -0.09, "e33": 0.49, "e35": -0.37}, "d_pC_per_N": {"d11": 4.1, "d12": 1.8, "d13": -4.4, "d15": 7.0, "d24": 0.6, "d26": -2.1, "d31": -3.4, "d32": -1.5, "d33": 4.8, "d35": -9.3}, "elastic_constants_GPa": {"C11": 98.2, "C12": 46.0, "C13": 50.7, "C22": 94.7, "C23": 48.2, "C33": 122, "C44": 29.3, "C55": 37.5, "C66": 33.4, "C15": -17.3, "C25": 2.7, "C35": -14.9, "C46": 2.3}}, "ground_state": {"method": "r²SCAN", "program": "dft", "energy_above_hull_meV_per_atom": 0, "magnetic_order": "none"}, "notes_on_the_results": {"notes": ["The longitudinal e is largest in size along (x, y, z) = (−0.48, 0.00, 0.88), at +0.82 C/m². Of that, −0.10 comes from the electrons with the atoms held, and +0.92 from the atoms' shifts, to which the vibration at 165 cm⁻¹ (84% F, by kinetic energy) gives +0.57.", "A plate's most nearly longitudinal thickness vibration has a coupling k² of up to 2.5%, with the plate's normal along (x, y, z) = (−0.41, 0.00, 0.91). Along it, the static permittivity with the cell held is 19.3, and the stiffness against stretching is 145 GPa. A shear thickness vibration's k² is up to 4.2%, with the normal along (x, y, z) = (−0.93, 0.00, 0.37). Its motion is along (x, y, z) = (0.55, 0.00, 0.83), with an e of 0.44 C/m² in size and a stiffness at zero field of 28.7 GPa. The static permittivity along that normal is 17.4.", "In a film that its substrate holds in the plane, the transverse coefficient e₃₁,f, which is the charge on its faces for a stretch in the plane, is up to 0.55 C/m² in size, with the film's normal along (x, y, z) = (−0.50, 0.00, 0.87). With that normal, e₃₁,f is −0.55 C/m² for a stretch along (x, y, z) = (0.87, 0.00, 0.50), against −0.42 for one across that. Of the −0.55, +0.02 comes from the electrons with the atoms held, and −0.57 from the atoms' shifts. The harvesting figure e₃₁,f²/ε is up to 1.7 GPa, with the normal along (x, y, z) = (−0.49, 0.00, 0.87), where the film's relative permittivity is 20.0.", "In size, the largest longitudinal d is 8.6 pC/N, along (x, y, z) = (−0.44, 0.00, 0.90). The largest voltage coefficient g of a plate with electrodes on its faces, which is d over the free crystal's permittivity, both along its normal, is 47.8 mV m/N, along (x, y, z) = (−0.42, 0.00, 0.91). The largest shear coefficient of any cut is 15.3 pC/N in size, with the field along (x, y, z) = (−0.88, 0.00, 0.48), and the shear in a plane that contains the field. The hydrostatic coefficient, which is the polarisation that an equal pressure on all sides gives, is 1.5 pC/N in size."]}, "run_times": {"this_property": ["r²SCAN DFPT Γ-point phonons, permittivity and Born charges with their ground state (20 atoms, 32 k-points, further k-points of its own for the field's response): 57 s on 16 vCPUs (AMD EPYC).", "r²SCAN single point with Berry-phase polarisation, 5 runs (20 atoms, 4×4×4 k-mesh): 76 to 77 s each on 4 vCPUs (Intel Xeon), summing to 6.4 min.", "r²SCAN single point with Berry-phase polarisation, 4 runs (20 atoms, 4×4×4 k-mesh): 33 to 46 s each on 16 vCPUs (AMD EPYC), summing to 2.5 min.", "Together these used 82 vCPU-minutes."]}}